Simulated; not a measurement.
{"step": "MoCpN(CO)* → MoCp(CO)* + N*", "abbreviations": {"Cp": "cyclopentadienyl, C5H5"}, "face": "Mo(110)", "about": "Part of a network of reactions for the thermal atomic layer deposition of Mo on itself. The slab was cut from the crystal at rev-vdW-DF2's lattice (a = 3.149 Å), and is 6.7 Å thick, with its lowest 50% of atoms held. In rev-vdW-DF2's tests of this slab with Cl, CO and an adatom, a finer k-mesh than the energies' moved an energy of adsorption by up to 0.03 eV (1.5%), a wider cell (where the site was the same) by 0.02 eV (0.8%), and more held layers by 0.02 eV (0.9%), where the percentages are of those energies' mean size. ", "method": "Plane-wave PAW DFT in our DFT code. rev-vdW-DF2 made the structures and vibrations, from starts that learned potentials proposed, and r²SCAN+rVV10, optB88-vdW and RPBE are single points on those structures. optB88-vdW is close kin to rev-vdW-DF2, so their agreement shows little, and RPBE has no dispersion, so it binds large fragments too weakly. A star marks what is adsorbed. Each fragment is alone in its cell on a clean face, where a film that grows is crowded and rough. Energies are electronic, with no zero-point energy unless they say so. The slab is Mo64, with its lowest 32 atoms held, in a cell of 1.12 nm² by 25 Å, with a dipole correction. Its k-mesh is 2×2 shifted for structures and 3×3 for energies, which are extrapolated from a Gaussian smearing of 0.2 eV. Each energy had a search for lower electronic states. rev-vdW-DF2's also tested for a magnet, and the other methods have spin only where it found one. Wavenumbers are with the slab held still, so by the reduced mass the stretch of a bond to one of its atoms is too low, by up to about half where that atom is much the lighter. Reactants and products are each at their lowest found, and apart, from runs that aren't among those timed here. Atoms count as bonded within 1.22 times the sum of their covalent radii plus 0.1 Å, and hollows of different stacking aren't told apart.", "search": "The learned potential PET-MAD began 18 scans and 40 guesses with the bonds half made, and refined the lowest, which it also tried at 24 other places. Another learned potential climbed from 32 copies of the lowest tops. DFT tried 2 of the lowest paths, and a lower one may exist. Moves between sites and conformers are taken to be faster than the step. One calculator jumped between all these structures, which is the likely cause of any warning on its trajectory's energy.", "known_errors": ["Against 15 barriers of small molecules on Ru, Rh, Ir and NiAl, derived from measurements (three are those of functionals that match molecular beams, one of them RPBE), the mean absolute error was 0.41 eV (46% of the mean size) in rev-vdW-DF2, 0.50 (55%) in r²SCAN+rVV10, 0.35 (39%) in optB88-vdW and 0.16 (18%) in RPBE. On average rev-vdW-DF2 put the 7 from the gas 0.56 eV (77%) too low, the 5 splittings on the surface 0.29 eV (31%) too low and the 3 recombinations 0.28 eV (22%) too high. In rev-vdW-DF2, 29 differences between them of over 0.2 eV (0.87 on average) were 58% off, and 86% had the right sign. So rev-vdW-DF2 missed our pass mark (0.2 eV and 25%, with differences under 50% off and 85% right in sign). RPBE met it. Trends between faces are barely tested. No measured case had a halogen, a precursor or a large ligand, or was on Mo or a silicide.", "In all 26 whole reactions that were checked against tabulated enthalpies (of metal halides, carbonyls and RuO₄), all four methods put the way from the gaseous precursor to the film too far uphill, by a mean 1.6 to 1.9 eV a molecule (47% to 57% of the mean size). Their spread doesn't show this error, and how it's shared among the steps is unknown.", "A random 162 steps were searched again on PET-MAD alone, about three times as hard and from another seed. In rev-vdW-DF2 its top was over 0.1 eV lower (about 14% of a typical barrier) in 24, and that much higher in 11. Only 10 of the lower ones were converged saddles that lead to the products, and those were at most 0.5 eV lower.", "As a test of the program alone, VASP made r²SCAN+rVV10 single points on the same structures for 1099 steps of smaller fragments without spin. Its barriers differed from our DFT code's by a mean 0.004 eV (0.6% of their mean size), and by at most 0.03."], "outcome": "The top is a saddle that was converged on DFT's forces, with a negative curvature along its mode. DFT relaxations from its two sides gave the structures before and after it. Those could stop at 0.05 eV/Å, so either may be a shelf and no true minimum.", "top_above_the_reactants_eV": {"rev-vdW-DF2": 0.86, "r²SCAN+rVV10": 0.84, "optB88-vdW": 0.82, "RPBE": 0.8, "range": "0.06 eV, 7% of their mean size (0.04 eV without RPBE)"}, "reaction_energy_eV": {"rev-vdW-DF2": 0.5, "r²SCAN+rVV10": 0.48, "optB88-vdW": 0.63, "RPBE": 1.0, "range": "0.52 eV, 80% of their mean size (0.15 eV without RPBE)", "signs": "agree"}, "rates": {"about": "By transition-state theory, at kT/h over the highest in free energy of the top and the two sides, with no tunnelling, diffusion or count of equivalent paths. Where two fragments meet, a constant is per site, and is to be multiplied by both coverages. The adsorbate's atoms vibrate harmonically on a rigid slab, with imaginary modes and those under 50 cm⁻¹ raised to that, which understates the entropy of what is loosely bound.", "°C": [200, 300, 400], "forward": {"rev-vdW-DF2_zero_point_change_to_the_top_eV": -0.03, "rev-vdW-DF2_prefactor_over_the_top_at_300_°C_per_s": "1.1e+13", "log10_rate_constant_per_s": {"rev-vdW-DF2": [4.2, 5.8, 6.9], "r²SCAN+rVV10": [4.4, 5.9, 7.0], "optB88-vdW": [4.5, 6.1, 7.1], "RPBE": [3.5, 5.2, 6.4], "range": [1.0, 0.9, 0.7], "range_without_RPBE": [0.3, 0.3, 0.2]}}, "backward": {"rev-vdW-DF2_zero_point_change_to_the_top_eV": 0.15, "rev-vdW-DF2_prefactor_over_the_top_at_300_°C_per_s": "4.8e+13", "log10_rate_constant_per_s": {"rev-vdW-DF2": [8.3, 9.3, 9.9], "r²SCAN+rVV10": [8.3, 9.2, 9.9], "optB88-vdW": [10.1, 10.8, 11.2], "RPBE": [13.0, 13.1, 13.1], "range": [4.7, 3.9, 3.2], "range_without_RPBE": [1.8, 1.6, 1.3]}}}, "in_rev-vdW-DF2": {"apart": {"MoCpN(CO)*": "Mo to 4 Mo; C to 3 Mo; O to 2 Mo; N to 3 Mo", "MoCp(CO)*": "Mo to 4 Mo; C to 3 Mo (×2); C to 1 Mo (×2); C to 2 Mo (×2); O to 1 Mo", "N*": "N to 3 Mo"}, "along_the_path": {"before": {"eV_against_the_top_on_the_structures_mesh": -0.2, "parting_Mo1–N14_Å": 2.23, "bonded": "Mo to 4 Mo; C to 3 Mo; O to 1 Mo; N to 3 Mo"}, "top": {"eV_against_the_top_on_the_structures_mesh": 0.0, "parting_Mo1–N14_Å": 2.88, "bonded": "Mo to 4 Mo; C to 3 Mo; O to 2 Mo; N to 3 Mo"}, "after": {"eV_against_the_top_on_the_structures_mesh": -0.24, "parting_Mo1–N14_Å": 3.69, "bonded": "Mo to 4 Mo; C to 3 Mo; O to 2 Mo; N to 3 Mo"}}, "at_the_top": {"bonds_to_the_slab_Å": {"Mo1–Mo(s)": [2.6, 2.64, 2.91, 3.18], "C12–Mo(s)": [2.22, 2.29, 2.37], "O13–Mo(s)": [2.14, 2.45], "N14–Mo(s)": [1.94, 1.96, 2.32]}, "own_bonds_Å": {"Mo1–C2": 2.36, "Mo1–C4": 2.35, "C2–C4": 1.42, "Mo1–C6": 2.34, "C4–C6": 1.43, "Mo1–C8": 2.37, "C6–C8": 1.43, "Mo1–C10": 2.37, "C2–C10": 1.43, "C8–C10": 1.42, "Mo1–C12": 1.98, "C12–O13": 1.34}, "bader_charge_e": -1.92, "bader_charges_e": {"Mo1": 0.85, "C2": -0.13, "C4": -0.13, "C6": -0.12, "C8": -0.12, "C10": -0.12, "C12": -0.19, "O13": -1.09, "N14": -1.22}, "work_function_eV": {"clean": 4.84, "with_it": 4.28}, "d_band_centre_of_the_bonded_atoms_when_clean_eV": -0.21, "largest_move_of_a_slab_atom_Å": 0.12, "wavenumbers_cm-1": "58i 43 44 69 127 143 151 161 308 316 324 331 359 443 468 500 538 577 584 780 786 811 818 823 874 888 993 1000 1048 1048 1106 1126 1246 1345 1347 1407 1416 3136 3138 3149 3151 3160", "structure_Å": "Mo1 0.00 0.00 2.09; C2 0.31 -1.30 4.04; H3 1.07 -2.08 4.03; C4 0.50 0.06 4.39; H5 1.43 0.52 4.72; C6 -0.74 0.74 4.19; H7 -0.92 1.80 4.35; C8 -1.70 -0.21 3.73; H9 -2.73 0.00 3.48; C10 -1.05 -1.48 3.63; H11 -1.51 -2.41 3.30; C12 -0.39 1.86 1.54; O13 -0.92 3.07 1.81; N14 0.90 -2.59 1.22; Mo(s) -0.78 -1.49 0.06; Mo(s) -1.72 1.02 -0.02; Mo(s) 2.02 -1.46 0.12; Mo(s) 1.17 1.10 0.06; Mo(s) 0.21 3.63 0.08; Mo(s) -2.56 3.68 0.10; Mo(s) 0.21 -4.05 0.11"}}, "notes": ["In RPBE the top lies below the reactants or the products, so the barrier is only the rise to the higher of those."], "notes_on_the_results": {"doubts": ["MoCp(CO)* has a ring that lies on the slab, and holds its Mo by only one carbon, so it's well on the way to splitting."]}, "run_times": ["a search for a fragment's poses with the learned potential PET-MAD (78 atoms): 654 s on 16 vCPUs (AMD EPYC).", "a search for a step's saddles with the learned potential PET-MAD (78 atoms): 1,230 s on 16 vCPUs (AMD EPYC).", "rev-vdW-DF2 search for a saddle and its ends in our DFT code, with the learned potential PET-MAD choosing the steps (78 atoms): 938 s on 16 vCPUs (AMD EPYC).", "rev-vdW-DF2 relaxation of a slab in our DFT code (64 atoms): 29 s on 16 vCPUs (AMD EPYC).", "rev-vdW-DF2 single point on a slab in our DFT code, with a search for lower electronic states, 3 runs (64 to 78 atoms): 20 to 492 s each on 16 vCPUs (AMD EPYC).", "r²SCAN+rVV10 single point on a slab in our DFT code, with a search for lower electronic states, 2 runs (64 to 78 atoms): 166 to 208 s each on 16 vCPUs (AMD EPYC).", "optB88-vdW single point on a slab in our DFT code, with a search for lower electronic states, 2 runs (64 to 78 atoms): 41 to 76 s each on 16 vCPUs (AMD EPYC).", "RPBE single point on a slab in our DFT code, with a search for lower electronic states, 2 runs (64 to 78 atoms): 45 to 70 s each on 16 vCPUs (AMD EPYC).", "searches for saddles and their ends with a learned potential, and not DFT (78 atoms): 33 s on one shared H100.", "rev-vdW-DF2 force constants of an adsorbate by finite differences in our DFT code, 3 runs (78 atoms): 482 to 1,274 s each on 16 vCPUs (AMD EPYC, Intel Xeon)."]}